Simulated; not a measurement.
{"formula": "InVO4", "space_group": "Cmcm", "property": "elastic stiffness", "method": {"name": "r²SCAN, from the stresses under strains of about 1% with the atoms relaxed, at 0 K", "program": "dft", "known_error": "In our tests of r²SCAN on semiconductors and insulators without moments, the bulk modulus was typically 6% from the measured one (167 crystals), and the shear modulus 4%, mostly too high (57)."}, "notes": ["The constants are the independent ones, in Voigt's notation, with x along a and y in the plane of a and b.", "The first three moduli are a polycrystal's, as Hill's means of Reuss's and Voigt's bounds, and they give the sound speeds and the Debye temperature. The hydrostatic bulk modulus is a single crystal's, in the limit of zero pressure. The minimum conductivity is Cahill's estimate of what vibrations alone would carry in the same solid fully disordered, at high temperature, and isn't the crystal's.", "An elastically stable crystal can still have unstable vibrations.", "The remaining notes are on the crystal's structure and ground state.", "In our tests on thirteen oxides of pentavalent V, the gap in r²SCAN was from 13% narrower than the measured one to 30% wider, and more often wider."], "structure": {"cell": {"a": 5.745, "b": 8.523, "c": 6.645}, "sites": [["In", "4a", 0, 0, 0], ["V", "4c", 0, 0.3599, 0.25], ["O", "8f", 0, 0.248, 0.0458], ["O", "8g", 0.2431, 0.9752, 0.25]], "relaxed_in": "r²SCAN", "starting_structure": "a measured one from the Crystallography Open Database"}, "values": {"bulk_modulus_GPa": 87.5, "shear_modulus_GPa": 45.2, "young_modulus_GPa": 116, "poisson_ratio": 0.28, "elastically_stable": true, "elastic_constants_GPa": {"C11": 216, "C12": 69.0, "C13": 77.4, "C22": 104, "C23": 41.8, "C33": 151, "C44": 49.0, "C55": 52.3, "C66": 36.6}, "density_g_per_cm3": 4.69, "hydrostatic_bulk_modulus_GPa": 80.8, "bulk_modulus_bounds_GPa": [80.8, 94.1], "shear_modulus_bounds_GPa": [44.0, 46.4], "universal_anisotropy_index": 0.44, "bulk_over_shear_modulus": 1.94, "young_moduli_along_x_y_z_GPa": [152, 79.7, 119], "linear_compressibilities_along_x_y_z_per_TPa": [0.76, 7.42, 4.19], "longitudinal_sound_speed_km_per_s": 5.61, "transverse_sound_speed_km_per_s": 3.1, "mean_sound_speed_km_per_s": 3.46, "debye_temperature_K": 432, "minimum_lattice_thermal_conductivity_W_per_m_K": 1.2}, "measured": ["The measured bulk modulus is 69 GPa, at room temperature, by x-ray diffraction under pressure, on a powder (Errandonea et al., Inorganic Chemistry, 2013).", "Crystals usually soften as they warm, so a modulus that is measured at room temperature tends to lie below the true one at 0 K.", "Measured: bulk modulus 69 GPa (CrVO4-type).", "Measured on InVO4 (phase not stated): density 4.61 g/cm³ (crystalline phase)."], "ground_state": {"method": "r²SCAN", "program": "dft", "energy_above_hull_meV_per_atom": 0, "magnetic_order": "none"}, "run_times": {"this_property": ["r²SCAN relaxation in a fixed cell for the elastic constants, 7 runs (12 atoms, 128 k-points): from 4 s (1 step) to 27 s (6 steps) on 16 vCPUs, summing to 2.3 min."]}}